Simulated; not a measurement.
{"material": "amorphous Ge₁₈S₈₂", "family": "infrared chalcogenide glasses", "design": {"base": "S", "second": "Ge", "second_percent": 18, "third": null, "third_percent": 0, "fourth": null, "fourth_percent": 0}, "nominal_atomic_percent": {"Ge": 18.0, "S": 82.0}, "method": "One cell of this glass, which learned potentials quenched from the melt and DFT then relaxed. One cell's values scatter about the glass's. The melts were cooled under a load, which was chosen to bring six trial glasses near their measured densities. So fast a quench leaves more disorder than a real glass has, and the composition may really crystallise or unmix. VASP then calculated the cells in r²SCAN+rVV10 at one k-point, without spin. A cell counts as relaxed if no force is over 0.15 eV/Å. A learned potential proposes how the ions follow a strain or a field, and directions in which it slides are pinned. That can leave one cell's modulus a fifth too high. The moduli are Voigt's averages, an upper bound. Neighbours are counted within 0.4 Å of the sum of their covalent radii but not across four-membered rings, and their means are over the atoms. The mean bond length averages each kind of bond's median. The formation energy is from the elements' crystals and molecules, whose runs had their own cutoff and k-meshes, with no correction. The electrons' responses are plain r²SCAN's. The spectrum is of independent electrons on a finer mesh, with the empty bands raised by HSE06's shift. Tauc's line is fitted where α is 100,000 to 400,000 per cm. The index is at 1550 nm, from that spectrum alone. The index leaves out the defects' absorption, below the Tauc gap or under 0.25 eV in r²SCAN. A nearly gapless cell's index can be a fifth from the others'.", "check_against_measurements": {"summary": "Against measurements on chalcogenide films and glasses, this method's mean error, and its root-mean-square error in a change, were: density 3% low and 4% (32 cases, and 1 with no value); Young's modulus 14% low and 20% (32 cases); index 7% high and 11% (18 cases); dielectric constant κ 4% high and 24% (8 cases, and 2 with no value); Tauc gap 22% low and 29% (27 cases). Over amorphous materials of all sorts, they were 1% high and 2% for 50 bond lengths, and 1% high and 13% for 53 coordination numbers. Between like materials the Tauc gap did no better than predicting no change. There were too few cases to judge dielectric constant κ. No formation energy or thermal conductivity was compared.", "properties": {"density": {"bar": "met", "least_change_taken_as_resolved": "10%"}, "Young's modulus": {"bar": "missed, with an error in a change of 20%, against a bar of 13% and 44% for predicting no change", "least_change_taken_as_resolved": "22%"}, "refractive index": {"bar": "missed, with an error in a change of 11%, against a bar of 3.5% and 22% for predicting no change", "least_change_taken_as_resolved": "13%"}, "mean bond length": {"bar": "missed, with an error in a change of 2.7% among films, against a bar of 2% and 22% for predicting no change", "least_change_taken_as_resolved": "4%"}, "mean coordination number": {"bar": "missed, with an error in a change of 13% (15% among films), against a bar of 10% and 69% for predicting no change", "least_change_taken_as_resolved": "17%"}}, "failed": {"Tauc gap, between like materials": "an error in a change of 29%, against a bar of 9% and 24% for predicting no change"}}, "atoms_in_the_cell": {"Ge": 18, "S": 82}, "density_g_per_cm3": 2.38, "youngs_modulus_gpa": 8.846, "mean_coordination": 2.36, "mean_bond_length_angstrom": 2.169, "formation_energy_ev_per_atom": -0.116, "bulk_modulus_gpa": 7.532, "shear_modulus_gpa": 3.391, "failures": [], "structure_from_the_learned_potential": {"cubic_cell_side_angstrom": 14.082, "positions_angstrom": {"Ge": [[13.126, 10.481, 9.823], [6.134, 9.273, 9.984], [9.238, 3.103, 12.93], [5.034, 6.604, 9.719], [2.534, 0.605, 12.956], [0.524, 10.99, 12.934], [8.137, 0.428, 12.551], [2.489, 9.886, 5.101], [5.539, 10.526, 3.394], [13.872, 11.195, 6.438], [10.009, 10.012, 10.649], [6.696, 7.473, 2.813], [4.739, 0.079, 11.18], [5.463, 4.069, 7.29], [12.186, 4.636, 0.199], [6.396, 4.539, 2.583], [8.071, 2.839, 5.491], [4.678, 0.919, 7.84]], "S": [[0.973, 4.833, 12.55], [3.486, 11.3, 3.702], [6.852, 12.323, 3.084], [1.025, 10.55, 10.803], [8.018, 8.662, 4.174], [8.08, 11.525, 8.434], [1.613, 12.267, 7.148], [10.47, 12.751, 0.277], [1.789, 5.13, 3.717], [5.528, 5.99, 4.007], [7.13, 7.331, 9.49], [2.636, 0.001, 2.22], [11.953, 12.411, 9.665], [9.367, 9.938, 8.477], [0.356, 10.125, 4.573], [3.206, 7.785, 5.054], [13.37, 1.255, 4.211], [10.339, 2.961, 5.424], [0.667, 0.158, 11.794], [2.395, 10.189, 13.961], [5.671, 5.908, 12.906], [4.038, 8.547, 10.18], [7.84, 0.803, 6.535], [13.042, 5.052, 2.234], [12.313, 12.592, 5.717], [14.019, 8.313, 0.578], [4.748, 3.84, 1.208], [10.413, 3.395, 0.726], [6.895, 13.874, 10.795], [8.686, 9.107, 12.2], [10.063, 5.857, 3.828], [6.403, 9.486, 5.179], [11.2, 2.852, 8.651], [3.023, 1.942, 6.712], [13.853, 13.089, 13.225], [3.888, 12.891, 12.807], [8.879, 4.994, 11.786], [10.375, 0.516, 3.019], [4.323, 5.661, 0.337], [13.688, 13.354, 4.291], [11.984, 8.437, 3.375], [11.902, 8.891, 10.776], [13.608, 6.016, 8.321], [7.714, 6.016, 1.466], [4.53, 0.599, 2.765], [3.807, 13.534, 9.25], [6.957, 10.158, 11.893], [2.735, 10.542, 7.249], [1.94, 1.4, 0.893], [13.242, 2.787, 8.864], [0.984, 5.549, 1.907], [1.103, 6.487, 9.561], [12.143, 1.439, 2.551], [13.287, 9.577, 7.81], [4.816, 5.006, 11.243], [5.746, 2.552, 8.895], [4.165, 5.774, 7.85], [5.512, 9.014, 1.733], [10.543, 12.145, 11.141], [10.418, 7.502, 2.482], [7.421, 2.708, 3.331], [10.817, 5.628, 11.526], [7.497, 4.671, 6.632], [10.003, 1.36, 11.755], [11.183, 8.446, 5.288], [0.447, 6.527, 11.505], [10.832, 1.718, 6.975], [13.476, 3.538, 12.796], [6.165, 10.777, 8.336], [4.312, 3.103, 5.605], [6.01, 14.079, 6.233], [8.504, 12.61, 13.713], [7.311, 2.217, 13.609], [13.984, 4.165, 7.532], [12.938, 9.955, 14.035], [5.856, 13.48, 1.718], [3.828, 2.012, 11.825], [1.469, 6.62, 5.091], [11.413, 6.51, 13.28], [10.546, 12.658, 2.304], [11.251, 6.415, 5.456], [1.503, 9.281, 1.494]]}}, "structure_relaxed_by_dft": {"cubic_cell_side_angstrom": 14.003, "positions_angstrom": {"Ge": [[13.101, 10.514, 9.706], [6.056, 9.258, 10.065], [9.15, 3.114, 12.724], [5.04, 6.55, 9.752], [2.317, 0.691, 12.962], [0.605, 10.828, 12.871], [8.012, 0.436, 12.433], [2.501, 9.804, 4.898], [5.555, 10.411, 3.321], [13.857, 11.196, 6.277], [9.961, 10.034, 10.539], [6.737, 7.303, 2.979], [4.527, 0.131, 11.183], [5.342, 4.012, 7.298], [12.144, 4.637, 0.043], [6.355, 4.367, 2.695], [8.022, 2.705, 5.624], [4.518, 0.847, 7.817]], "S": [[1.024, 5.041, 12.439], [3.462, 11.138, 3.387], [6.826, 12.261, 3.068], [1.091, 10.589, 10.692], [7.874, 8.497, 4.509], [7.937, 11.518, 8.431], [1.73, 12.272, 6.875], [10.427, 12.749, 0.199], [1.741, 4.998, 3.654], [5.401, 5.845, 4.042], [7.098, 7.377, 9.455], [2.581, 0.02, 2.27], [11.899, 12.423, 9.52], [9.258, 9.957, 8.386], [0.366, 10.076, 4.404], [3.115, 7.666, 5.077], [13.266, 1.361, 4.187], [10.288, 2.788, 5.587], [0.418, 0.138, 11.894], [2.473, 9.892, 13.765], [5.801, 5.829, 12.941], [3.985, 8.443, 10.299], [7.708, 0.681, 6.639], [13.018, 5.009, 2.071], [12.281, 12.582, 5.555], [13.998, 8.094, 0.571], [4.727, 3.74, 1.239], [10.383, 3.364, 0.565], [6.671, 13.741, 10.77], [8.698, 9.097, 12.134], [10.188, 5.743, 3.889], [6.166, 9.407, 5.237], [11.339, 2.942, 8.755], [2.875, 1.895, 6.683], [13.786, 12.879, 13.369], [3.692, 12.913, 12.866], [8.806, 5.002, 11.574], [10.283, 0.551, 3.006], [4.394, 5.59, 0.405], [13.662, 13.395, 4.163], [11.777, 8.505, 3.288], [11.867, 8.906, 10.63], [13.598, 6.137, 8.19], [7.776, 5.807, 1.673], [4.489, 0.611, 2.78], [3.592, 13.436, 9.269], [6.95, 10.135, 11.934], [2.829, 10.542, 7.009], [1.823, 1.446, 1.019], [13.385, 2.897, 8.773], [1.073, 5.35, 1.769], [1.11, 6.712, 9.457], [11.975, 1.595, 2.568], [13.304, 9.6, 7.693], [5.018, 4.906, 11.256], [5.611, 2.468, 8.887], [4.119, 5.759, 7.887], [5.722, 8.847, 1.716], [10.515, 12.161, 11.019], [10.323, 7.421, 2.446], [7.332, 2.513, 3.48], [10.752, 5.619, 11.337], [7.411, 4.576, 6.681], [9.84, 1.349, 11.524], [11.249, 8.333, 5.292], [0.429, 6.704, 11.387], [10.734, 1.671, 7.265], [13.513, 3.64, 12.558], [6.032, 10.762, 8.399], [4.154, 3.092, 5.608], [5.858, 13.979, 6.189], [8.456, 12.549, 13.582], [7.236, 2.24, 13.5], [0.06, 4.3, 7.429], [12.946, 9.76, 13.954], [5.823, 13.426, 1.725], [3.589, 2.083, 11.754], [1.359, 6.563, 4.93], [11.33, 6.516, 13.099], [10.535, 12.656, 2.215], [11.598, 6.287, 5.208], [1.618, 8.992, 1.404]]}}, "run_times": ["melt and quench on a learned NEP in LAMMPS, and an anneal on PET-MAD-S 1.6, 6 runs (100 atoms): 904 to 1,274 s each on 4 vCPUs (AMD EPYC, Intel Xeon).", "r²SCAN+rVV10 relaxation in VASP, 6 runs (100 atoms): 247 to 1,029 s each on 16 vCPUs (AMD EPYC, Intel Xeon).", "r²SCAN response to a field in VASP, 4 runs (100 atoms): 1,611 to 2,127 s each on 16 vCPUs (AMD EPYC, Intel Xeon).", "r²SCAN+rVV10 force constants in VASP, 4 runs (100 atoms): 621 to 966 s each on 16 vCPUs (AMD EPYC, Intel Xeon).", "r²SCAN+rVV10 elastic constants in VASP, 6 runs (100 atoms): 717 to 1,658 s each on 16 vCPUs (AMD EPYC, Intel Xeon).", "HSE06 levels in VASP, 4 runs (100 atoms): 132 to 223 s each on 16 vCPUs (AMD EPYC, Intel Xeon).", "r²SCAN optical spectrum in VASP, 4 runs (100 atoms): 341 to 470 s each on 16 vCPUs (AMD EPYC, Intel Xeon)."]}